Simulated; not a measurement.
{"formula": "Tl3Ce3US8", "space_group": "R-3m", "property": "effective masses", "method": {"name": "r²SCAN+rVV10 without spin–orbit coupling or phonons, as the bare bands' conductivity masses, averaged over each edge's carriers at 300 K", "program": "The DFT code and BoltzTraP2 26.3.1"}, "notes": ["A carrier's mass is the harmonic mean over directions.", "The distance to the next band is the least at one k-point, among the states within 0.1 eV of the edge.", "The masses are averaged over magnetic domains.", "A density-of-states mass is that of one band with both spins which would hold as many carriers.", "The moments are held in their order, which a real crystal may have lost at 300 K. Another order, even of nearly the same energy, can halve or double a heavy mass.", "Values are capped at 50 mₑ. A heavier mass is only rough, and the interpolation's noise can make it far too light.", "In reality an actinide's 5f bands are much changed by spin–orbit coupling and by correlation, which are left out, so the figures for any edge that is made of them are only a rough guide.", "Coordinates of k are in the reciprocal axes of the conventional cell.", "The remaining notes are on the crystal's structure and ground state.", "r²SCAN leaves the 4f electron of trivalent Ce at the Fermi level, which can make an insulator a metal. A partly filled 4f shell has several states in r²SCAN, and a calculation can end in one that is up to 0.1 eV per atom above the lowest.", "A partly filled 5f shell has several states in r²SCAN, and a calculation can end in one that is up to 0.1 eV per atom above the lowest, with another gap and another ranking of the magnetic orders.", "The ground state's moments on uranium are the spins alone, without the orbital moments that spin–orbit coupling brings. The real moments on uranium, and their order, may be quite different, or they may vanish.", "r²SCAN puts the filled 5f levels of uranium too high and the empty ones too low, so the real gap may be much wider than r²SCAN's.", "r²SCAN+rVV10 can choose the wrong magnetic order, or give one to a crystal that really has none."], "caution": "Some of these results are doubtful; see the notes after them.", "structure": {"cell": {"a": 8.332, "c": 22.142}, "sites": [["Tl", "9d", 0.5, 0, 0.5], ["Ce", "9e", 0.5, 0, 0], ["U", "3a", 0, 0, 0], ["S", "6c", 0, 0, 0.2648], ["S", "18h", 0.1595, 0.8405, 0.0661]], "relaxed_in": "r²SCAN+rVV10", "starting_structure": "a calculated one from the Alexandria database"}, "values": {"electron_mass_mₑ": 6.7, "electron_masses_by_direction_mₑ": {"in the ab plane": 4.8, "along c": 35}, "electron_density_of_states_mass_mₑ": 6.5, "effective_density_of_conduction_states_at_300_K_per_cm3": 4.2e+20, "conduction_bottom_at": "zone-boundary point k = (0.5, 0, 0.5)", "distance_to_the_next_conduction_band_of_its_spin_eV": 0.19, "distance_to_the_conduction_bottom_of_the_other_spin_eV": 0.76, "hole_mass_mₑ": "over 50", "hole_masses_by_direction_mₑ": {"in the ab plane": "over 50", "along c": "over 50"}, "hole_density_of_states_mass_mₑ": 15, "effective_density_of_valence_states_at_300_K_per_cm3": 1.5e+21, "valence_top_at": "zone-boundary point k = (0, 0, 1.5)", "distance_to_the_next_valence_band_of_its_spin_eV": 0.0, "distance_to_the_valence_top_of_the_other_spin_eV": 1.21}, "ground_state": {"method": "r²SCAN+rVV10", "program": "dft", "energy_above_hull_meV_per_atom": 52, "magnetic_order": "ferromagnetic", "kind_of_order_is_decided_in_this_method": false}, "notes_on_the_results": {"notes": ["Holes, whose edge lies at the zone-boundary point k = (0, 0, 1.5): 66 mₑ in the ab plane and 330 along c, with a harmonic mean of 90. Their density-of-states mass, that of one band with both spins which would hold as many carriers as all their valleys do, is 15.5 mₑ. At the edge's own wavevector, the next band of its spin lies 0.04 eV lower. Among the states within 0.1 eV of the edge, that vertical distance falls to zero. The other spin's edge lies about 1.21 eV lower.", "The gap of these bands, 0.25 eV, is well under HSE06's, 2.30, so their edges may be other states than the real ones, or have other shapes.", "The conduction band may be cerium's 4f, which r²SCAN misplaces.", "The remaining notes are on the crystal's structure and ground state.", "The magnetic order is undecided, since no other order was obtained on this structure.", "A distortion to a lower symmetry strains the crystal by up to 0.3% and shifts atoms by up to 0.01 Å, which is averaged out in the structure that is given."], "on_the_method": {"known_error": "We have no test on magnets or on bands as narrow as its electrons' and holes', whose masses depend strongly on the functional, and whose real carriers often hop as small polarons."}}, "run_times": {"this_property": ["r²SCAN+rVV10 single point with band energies, with its SCF unconverged, 4 runs (15 atoms, 96 k-points, spin-polarised): from 2.6 min to 4.8 min (both of those: bands at 320 k-points) on 16 vCPUs, summing to 15 min.", "r²SCAN+rVV10 single point with band energies, 4 runs (15 atoms, 96 k-points, spin-polarised): from 5.7 min (bands at 250 k-points) to 13 min (bands at 320 k-points) on 16 vCPUs, summing to 37 min.", "BoltzTraP2, band interpolation and Boltzmann transport (15 atoms, 7 bands, 249 irreducible k-points): 3 s on 4 vCPUs (AMD EPYC).", "Together these used 14 vCPU-hours."]}}